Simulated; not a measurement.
{"formula": "PdSiSb", "space_group": "P2_1/c", "property": "electric field gradients and quadrupole couplings", "method": {"name": "r²SCAN", "program": "our DFT code", "known_error": "In our tests on 74 crystals, 83 quadrupole couplings of various elements lay typically 10% from the measured ones, and within 25% four times in five, though small ones can be far off."}, "notes": ["The gradients are for atoms at rest. Vzz is the tensor's principal value of largest size. A coupling is the size of eQVzz/h, for the isotope's tabulated quadrupole moment Q (Stone, IAEA, INDC(NDS)-0833, 2021).", "Spin–orbit coupling is left out, which can move the gradients at and beside Sb. In our tests it moved some heavy elements' by next to nothing, and Bi's in Bi₂Se₃ by over half.", "The gradient at Pd is what is left of large parts that cancel. In our repeats of gradients over 0.3 × 10²¹ V/m² that passed our other checks, our DFT code's and VASP's sizes differed by over a quarter at 3 of 36 sites of Pd and 12 of 55 of Pt."], "caution": "Some of these results are doubtful; see the notes after them.", "structure": {"cell": {"a": 6.594, "b": 6.392, "c": 6.468, "beta": 120.42}, "sites": [["Pd", "4e", 0.2138, 0.0137, -0.0046], ["Si", "4e", 0.1528, 0.1406, 0.3169], ["Sb", "4e", 0.3371, 0.6219, 0.1787]], "relaxed_in": "r²SCAN", "starting_structure": "a guess, made by putting other elements into a known structure and scaling its cell"}, "values": {"sites": {"Pd": {"Vzz_1e21_V_per_m2": 2.98, "asymmetry": 0.9, "isotope": "105Pd", "quadrupole_coupling_size_MHz": 47.6, "highest_NQR_line_MHz": 12.8}, "Si": {"Vzz_1e21_V_per_m2": 4.8, "asymmetry": 0.92}, "Sb": {"Vzz_1e21_V_per_m2": 9.69, "asymmetry": 0.53, "Vzz_axis": "along a", "isotope": "121Sb", "quadrupole_coupling_size_MHz": 127, "highest_NQR_line_MHz": 36.4}}}, "ground_state": {"method": "r²SCAN", "program": "our DFT code", "energy_above_hull_meV_per_atom": 90, "magnetic_order": "none"}, "notes_on_the_results": {"notes": ["By Löwdin's projections, Sb's p orbital along the axis of Vzz holds 1.06 electrons, and the two across it 1.10 each on average. These counts move charge from anions to cations, so they compare only between sites with like neighbours, and to about 0.03 electron. In our tests an imbalance of under 0.2 electron followed the gradient poorly.", "At Pd and Si, a coarser mesh of k-points may change the gradient by up to a quarter, or by 0.04 × 10²¹ V/m² where it is small.", "Where the asymmetry is near 1, Vzz's sign and axis say little.", "The remaining notes are on the crystal's structure and ground state.", "Another structure of this formula, one built by analogy with a form of PtSiSb, in space group Pbca, lies 13 meV per atom below the crystal."]}, "run_times": {"this_property": ["Our DFT code, r²SCAN single point with electric field gradients, 2 runs (12 atoms): 18 s (384 k-points) and 38 s (864 k-points) on 16 vCPUs (Intel Xeon).", "Our DFT code, r²SCAN single point (12 atoms, 384 k-points): 29 s on 16 vCPUs (Intel Xeon).", "Together these used 23 vCPU-minutes."]}}